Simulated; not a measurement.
{"formula": "Sr8As3P2", "space_group": "Cmmm", "property": "magnetic ground state among collinear orders", "method": {"name": "r²SCAN+rVV10", "program": "dft", "known_error": "On metals with no moment on V to Ni or in an f shell in our tests, it told rightly whether a magnet has a net moment or is an antiferromagnet in 4 of 7, gave moments to 7 of 18 that have no magnetic order, and made weak magnets' moments several times too large. Its competing phases and elements may have used any of our builds. Put on one zero, their energies agreed within 0.13 meV per atom in nine of ten, but about one magnetic run in fifty ended in another state."}, "notes": ["The polarisation is averaged over about 0.1 eV."], "caution": "Some of these results are doubtful; see the notes after them.", "structure": {"cell": {"a": 10.615, "b": 14.925, "c": 5.234}, "sites": [["Sr", "4i", 0, 0.1301, 0], ["Sr", "4i", 0, 0.3843, 0], ["Sr", "8q", 0.2367, 0.3768, 0.5], ["As", "2c", 0.5, 0, 0.5], ["As", "4g", 0.2244, 0, 0], ["P", "4j", 0, 0.2366, 0.5]], "relaxed_in": "r²SCAN+rVV10", "starting_structure": "a calculated one from the Alexandria database"}, "values": {"magnetic_order": "ferromagnetic", "kind_of_order_is_decided_in_this_method": false, "net_moment_μB_per_formula_unit": 0.88, "magnetisation_T": 0.025, "spin_polarisation_at_fermi_level_percent": 47, "list_of_orders": [{"order": "parallel spins", "energy_meV_per_magnetic_atom": 0}, {"order": "no moments", "energy_meV_per_magnetic_atom": 3.5}]}, "ground_state": {"method": "r²SCAN+rVV10", "program": "dft", "energy_above_hull_meV_per_atom": 102}, "notes_on_the_results": {"notes": ["By their coarse meshes of k-points, the list's energies can be several meV off.", "The magnetic order is undecided, since no order with opposed spins was tried. The values are for parallel spins. The moment lies between the atoms. DFT often gives a metal weak moments that the real one lacks, so this one's may not be real.", "This is the lowest state found from two collinear starts. The list's distances and energies, per Sr, are from rougher runs with fewer k-points, on the structure relaxed from parallel spins. With the full k-points, and relaxed only where that promised a gain, the best other state lies 3.9 meV per Sr higher. Most of the moment lies outside the spheres of the atoms that count as magnetic, so these energies aren't couplings between those atoms' spins.", "It isn't a half-metal: the minority spin has a gap of 0.69 eV, but the Fermi level lies 0.22 eV above it."]}}